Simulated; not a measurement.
{"case": "Ni as an interstitial at the interface of SiO₂ on Si(110), abrupt model", "method": "The results below are calculated by density functional theory, and not measured. Each follows the name of its functional. The learned potential PET-MAD relaxed 338 starting structures. From its lowest, the roomiest holes and displacements of the best, r²SCAN in our DFT code (PAW, 500 eV, Gaussian smearing of 0.1 eV) relaxed 42 to 0.02 eV/Å on a shifted 3×3 k-mesh, and gave the listed sites' values on 6×5. The slab has a dipole correction. Its two ends are held, at the distance that PET-MAD's relaxation or else the clean cell gave, unless r²SCAN's stress across it was over 0.3 GPa and so reset that. HSE06, also in our DFT code, ran on the whole cell at r²SCAN's structures. Its value is its difference from r²SCAN on 3×3, added to r²SCAN's. Taking that on 2×2 instead moves the energies and shifts that are given by up to 0.01 eV. For the lower density, only each region's lowest site, and any undistorted rival of a distorted one, were relaxed again by r²SCAN in a wider cell, with spin where they had it and values on 3×3. The meshes leave a change of under about 0.03 eV between the densities unresolved. A site has spin only where a moment is given. Nothing has spin–orbit coupling.", "check_against_measurements": "This method failed its check against measurements: at Si/SiO₂, r²SCAN missed six segregation energies from silicon's interior by 0.46 eV (root mean square), binding all five donors and acceptors 0.4 to 0.5 eV too weakly, and HSE06 did no better. Four energies that involve the oxide's interior put the dopant 2.5 to 4.6 eV too high there, and five potential steps missed measured changes in the band offset, mostly at unknown densities of dopant, by 1.06 eV, against 0.64 eV for guessing no change. No measurement tested the offsets themselves, which site is lowest, or any interface but SiO₂ on Si and on SiC.", "numerical_checks": "In 13 cases at insulators, r²SCAN single points in VASP came within 0.06 eV of our DFT code's for one segregation energy each and any shift, and a finer k-mesh moved those by up to 0.03 eV. A longer search found one lower site for that energy, of N by 0.18 eV, and a form of Se in Si that only a dense sheet can take.", "limits": "This is one ordered interface at 0 K, with one dopant atom in each cell. It has no steps, dislocations, vacancies, clusters or second phases, which can dominate a real sample, and nothing tests whether so much of the dopant would dissolve.", "interface": "Calculated figures here are r²SCAN's, unless another method is named. The slab has 30 Å of Si(110), at r²SCAN's lattice constant (a = 5.444 Å), under 16 Å of SiO₂. The oxide is one small network of SiO₄ tetrahedra, of about 2.2 g/cm³ on average, which stands in for the glass but repeats with the cell. The middle of its widest cage is about 2.9 Å from the nearest atom. No bond dangles, and hydrogen closes both outer faces. The cell has six Si atoms that bond both to O and to the semiconductor, with which they are counted. They lie in one plane, and each has one O neighbour. It is from 176 networks that were annealed by switching bonds under a model of springs. Of the denser ones with this bonding, the learned potential PET-MAD picked and annealed four of low energy, and r²SCAN's energies chose among those. A real interface has many local structures, and this is only one. It was relaxed in r²SCAN with its top free, and its outer atoms at both ends are held from then on. Two dozen coolings of 3 ps with PET-MAD, which began at 700 to 1900 K, all returned to it.", "definitions": "The segregation energy is that of the cell with Ni on the lowest site found at the interface, less that with it on the lowest found in one side's interior, both as an interstitial. It is negative where the dopant prefers the interface, which reaches from about 3.6 Å under the boundary to 3.0 Å over it. The boundary is the height at which Si, below, meets SiO₂. The energies in sites count from that lowest site at the interface. Every cell is neutral and has one dopant, so in an interior too the dopants form a sheet. Its carriers can pass to the other side, 1 to 2 nm away, so that reference isn't a bulk crystal's at a set Fermi level. The shift, or potential step, is the rise that the dopant gives to the bands of SiO₂ against those of Si, from the electrostatic potential at each side's deep atoms. Ni was also tried in place of O or Si, with DFT only where the potential put that near the lowest. Sites that replace different atoms are compared at the chemical potentials that the crystals Si and SiO₂ set, which is the oxygen-poor limit, with silica or germania in the quartz form.", "dopant_density_in_1e14_per_cm2": 1.59, "segregation_energy_eV": {"from the interior of Si": {"r2SCAN": -0.11, "HSE06": -0.11}, "from the interior of SiO₂": {"r2SCAN": null, "HSE06": null}}, "potential_step_eV": {"r2SCAN": -0.03, "HSE06": -0.02}, "lowest_site_at_the_interface": {"relaxed_in": "r2SCAN", "place": "the interface", "sort": "as an interstitial", "height_over_the_boundary_A": -3.3, "neighbours": "6 Si at 2.29 to 2.39 Å"}, "partition_energy_eV": {"inside SiO₂ less inside Si": {"r2SCAN": null, "HSE06": null}}, "at_a_lower_density_in_r2SCAN": {"dopant_density_in_1e14_per_cm2": 0.8, "segregation_energy_eV": {"from the interior of Si": -0.11, "from the interior of SiO₂": null}, "potential_step_eV": -0.02, "neighbours_at_the_interface": "6 Si at 2.29 to 2.38 Å"}, "sites": [{"relaxed_in": "r2SCAN", "place": "the interior of Si", "sort": "as an interstitial", "height_over_the_boundary_A": -13.4, "neighbours": "6 Si at 2.29 to 2.36 Å", "counts_as_the_interface": false, "energy_eV": {"r2SCAN": 0.11, "HSE06": 0.11}}, {"relaxed_in": "r2SCAN", "place": "the interior of Si", "sort": "as an interstitial", "height_over_the_boundary_A": -12.9, "neighbours": "6 Si at 2.29 to 2.36 Å", "counts_as_the_interface": false, "energy_eV": {"r2SCAN": 0.12}}, {"relaxed_in": "r2SCAN", "place": "the interface", "sort": "as an interstitial", "height_over_the_boundary_A": -3.3, "neighbours": "6 Si at 2.28 to 2.43 Å", "counts_as_the_interface": true, "energy_eV": {"r2SCAN": 0.03, "HSE06": 0.04}, "potential_step_eV": {"r2SCAN": -0.03, "HSE06": -0.02}}, {"relaxed_in": "r2SCAN", "place": "the interface", "sort": "as an interstitial", "height_over_the_boundary_A": -3.3, "neighbours": "6 Si at 2.26 to 2.37 Å", "counts_as_the_interface": true, "energy_eV": {"r2SCAN": 0.06}, "potential_step_eV": {"r2SCAN": -0.04}}, {"relaxed_in": "r2SCAN", "place": "the interface", "sort": "as an interstitial", "height_over_the_boundary_A": -3.3, "neighbours": "6 Si at 2.29 to 2.39 Å", "counts_as_the_interface": true, "energy_eV": {"r2SCAN": 0.0, "HSE06": 0.0}, "potential_step_eV": {"r2SCAN": -0.03, "HSE06": -0.02}}, {"relaxed_in": "r2SCAN", "place": "the interface", "sort": "as an interstitial", "height_over_the_boundary_A": -1.4, "neighbours": "6 Si at 2.26 to 2.38 Å", "counts_as_the_interface": true, "energy_eV": {"r2SCAN": 0.06}, "potential_step_eV": {"r2SCAN": -0.03}}, {"relaxed_in": "r2SCAN", "place": "the interior of SiO₂", "sort": "in place of O", "height_over_the_boundary_A": 5.7, "neighbours": "1 O at 2.07 Å and 2 Si at 2.12 Å", "replaces_atom": 130, "moved_off_that_site_A": 1.2, "counts_as_the_interface": false, "energy_eV": {"r2SCAN": 2.24}, "raises_the_upper_ends_levels_against_the_lowers_by_eV": {"r2SCAN": 0.19}}, {"relaxed_in": "r2SCAN", "place": "the interior of SiO₂", "sort": "as an interstitial", "height_over_the_boundary_A": 6.8, "neighbours": "2 O at 1.96 to 2.00 Å and 1 Si at 2.90 Å", "moment_muB": {"r2SCAN": 0.2}, "counts_as_the_interface": false, "energy_eV": {"r2SCAN": 3.12}, "raises_the_upper_ends_levels_against_the_lowers_by_eV": {"r2SCAN": -1.5}}, {"relaxed_in": "r2SCAN", "place": "the interior of SiO₂", "sort": "as an interstitial", "height_over_the_boundary_A": 8.7, "neighbours": "2 O at 1.94 to 1.97 Å and 1 Si at 2.66 Å", "counts_as_the_interface": false, "energy_eV": {"r2SCAN": 3.25}, "raises_the_upper_ends_levels_against_the_lowers_by_eV": {"r2SCAN": -1.14}}], "change_in_an_electrons_potential_energy": {"about": "In r²SCAN, with the dopant on that lowest site: the median over the other atoms in slices of 4 Å, against the deep atoms of Si.", "height_over_the_boundary_A": [-30, -27, -23, -18, -13, -9, -5, -2, 2, 6, 10, 14, 16], "eV": [0.0, 0.0, 0.0, 0.0, 0.0, 0.0, -0.01, -0.03, -0.02, -0.02, -0.03, -0.03, -0.03]}, "why_null": ["For r²SCAN's segregation energy from SiO₂, HSE06's segregation energy from SiO₂, r²SCAN's partition energy, HSE06's partition energy and the lower density's energy from SiO₂: inside SiO₂ the dopant trades charge with Si, so that its energy there is largely that of charging the slab, and depends on its depth."], "structures": {"about": "Cartesian positions in Å, both relaxed in r²SCAN. The doped one has the lowest site at the interface, and began from PET-MAD's relaxed structure. Atoms count from 1.", "cell": [[6.668, 0.0, 0.0], [0.0, 9.4299, 0.0], [0.0, 0.0, 60.9829]], "boundary_z": 37.24, "held_atoms": [91, 92, 93, 94, 95, 96, 97, 98, 99, 100, 101, 102, 104, 106, 117, 118, 125, 126, 127, 128, 137, 143, 154, 155, 166], "clean": ["Si 4.571 6.279 36.645", "Si 4.229 8.581 36.469", "Si 6.435 0.035 36.541", "Si 2.240 3.144 36.678", "Si 2.342 5.548 36.614", "Si 6.650 2.376 36.576", "Si 3.304 2.419 34.663", "Si 5.580 3.126 34.613", "Si 3.209 0.052 34.579", "Si 1.186 6.282 34.656", "Si 5.652 5.469 34.716", "Si 0.985 8.660 34.629", "Si 2.216 3.166 32.716", "Si 4.475 6.299 32.797", "Si 4.385 8.659 32.703", "Si 2.254 5.518 32.715", "Si 6.608 0.000 32.681", "Si 0.001 2.353 32.690", "Si 5.564 5.518 30.839", "Si 5.549 3.158 30.787", "Si 1.079 8.649 30.774", "Si 1.122 6.297 30.797", "Si 3.300 0.005 30.772", "Si 3.328 2.365 30.798", "Si 4.448 6.295 28.897", "Si 4.425 8.651 28.858", "Si 6.644 0.012 28.855", "Si 2.217 3.151 28.871", "Si 2.225 5.507 28.873", "Si 6.659 2.371 28.864", "Si 3.327 2.365 26.945", "Si 5.549 3.153 26.941", "Si 3.319 0.007 26.935", "Si 1.109 6.295 26.949", "Si 5.553 5.510 26.962", "Si 1.097 8.653 26.938", "Si 2.216 3.151 25.020", "Si 4.441 6.294 25.031", "Si 4.435 8.651 25.015", "Si 2.218 5.509 25.023", "Si 6.657 0.008 25.014", "Si 6.661 2.366 25.018", "Si 5.551 5.508 23.102", "Si 5.550 3.151 23.094", "Si 1.103 8.651 23.092", "Si 1.106 6.293 23.097", "Si 3.326 0.007 23.091", "Si 3.328 2.364 23.095", "Si 4.440 6.293 21.175", "Si 4.439 8.650 21.168", "Si 6.661 0.006 21.167", "Si 2.217 3.149 21.170", "Si 2.217 5.507 21.172", "Si 6.662 2.364 21.169", "Si 3.329 2.363 19.245", "Si 5.552 3.149 19.244", "Si 3.329 0.005 19.243", "Si 1.107 6.292 19.246", "Si 5.552 5.506 19.248", "Si 1.106 8.649 19.244", "Si 2.219 3.148 17.320", "Si 4.442 6.291 17.322", "Si 4.441 8.648 17.319", "Si 2.219 5.505 17.321", "Si 6.664 0.004 17.319", "Si 6.664 2.362 17.320", "Si 5.553 5.504 15.397", "Si 5.554 3.147 15.395", "Si 1.108 8.648 15.395", "Si 1.108 6.290 15.396", "Si 3.331 0.003 15.394", "Si 3.331 2.361 15.396", "Si 4.443 6.289 13.471", "Si 4.443 8.647 13.470", "Si 6.666 0.003 13.470", "Si 2.220 3.146 13.470", "Si 2.220 5.503 13.471", "Si 6.666 2.360 13.471", "Si 3.333 2.359 11.547", "Si 5.555 3.145 11.547", "Si 3.332 0.002 11.546", "Si 1.109 6.289 11.547", "Si 5.555 5.502 11.547", "Si 1.110 8.646 11.547", "Si 2.221 3.145 9.626", "Si 4.443 6.288 9.626", "Si 4.446 8.644 9.626", "Si 2.223 5.501 9.627", "Si 6.666 0.002 9.626", "Si 0.001 2.357 9.626", "Si 5.557 5.501 7.713", "Si 5.557 3.143 7.713", "Si 1.111 8.644 7.713", "Si 1.111 6.287 7.713", "Si 3.334 0.000 7.713", "Si 3.334 2.357 7.713", "H 4.857 5.996 6.500", "H 6.257 2.648 6.500", "H 0.411 9.139 6.500", "H 1.811 5.792 6.500", "H 4.034 8.935 6.500", "H 2.634 2.852 6.500", "Si 4.274 1.048 41.180", "Si 6.272 7.637 53.025", "Si 4.802 2.743 46.006", "Si 1.332 0.347 51.787", "Si 0.425 6.705 47.900", "Si 3.953 4.402 43.784", "Si 2.494 8.519 49.244", "Si 0.577 8.476 45.537", "Si 4.828 5.593 39.703", "Si 6.190 1.071 43.746", "Si 1.871 2.492 42.396", "Si 2.249 1.293 47.078", "Si 6.578 4.804 42.022", "Si 1.967 6.720 43.481", "Si 3.644 4.397 51.388", "Si 1.376 5.058 53.202", "Si 4.918 6.892 50.216", "Si 0.308 3.654 47.938", "Si 3.022 7.815 40.930", "Si 0.970 3.230 50.886", "Si 4.476 2.793 38.754", "Si 1.809 8.033 38.304", "H 2.606 0.671 52.447", "H 4.770 3.609 51.876", "H 1.354 4.396 54.510", "H 5.333 7.725 54.144", "O 3.150 8.764 37.726", "O 1.012 1.420 43.235", "O 1.479 2.662 47.446", "O 5.158 1.238 42.516", "O 6.112 6.730 49.164", "O 3.151 2.434 37.880", "O 2.795 1.695 41.339", "O 1.851 7.340 48.343", "O 2.905 5.140 52.645", "O 1.627 7.459 44.861", "O 4.143 4.142 39.559", "O 6.168 5.502 40.614", "O 6.495 7.634 46.705", "O 0.851 3.527 41.676", "O 5.483 7.236 51.678", "O 4.911 1.679 39.835", "O 5.569 3.108 47.370", "O 1.568 8.754 50.550", "O 3.301 5.856 43.693", "O 0.481 8.817 37.865", "O 3.603 1.708 46.306", "O 6.211 9.009 44.397", "O 5.806 2.084 44.934", "O 5.246 4.325 42.812", "O 2.604 0.478 48.426", "O 0.521 4.199 52.108", "O 0.326 9.074 52.838", "O 2.570 3.403 50.676", "O 1.343 0.333 46.149", "O 1.835 8.144 39.901", "O 2.863 3.289 43.377", "O 5.754 3.048 37.795", "O 0.614 5.165 47.426", "O 4.194 8.904 40.903", "O 3.713 6.426 40.514", "O 0.188 3.654 49.548", "O 2.327 7.825 42.374", "O 0.743 6.530 53.349", "O 4.311 4.130 45.334", "O 1.723 6.467 37.855", "O 0.627 1.699 51.241", "O 3.970 8.090 49.709", "O 5.160 6.146 38.209", "O 4.092 5.506 50.300", "O 0.724 5.819 42.975"], "doped": ["Si 4.602 6.247 36.634", "Si 4.235 8.547 36.398", "Si 6.434 0.017 36.465", "Si 2.205 3.112 36.672", "Si 2.375 5.512 36.541", "Si 6.608 2.358 36.538", "Si 3.279 2.356 34.662", "Si 5.599 3.086 34.546", "Si 3.219 0.005 34.494", "Si 1.221 6.265 34.561", "Si 5.696 5.461 34.707", "Si 0.986 8.644 34.550", "Si 2.241 3.135 32.622", "Si 4.528 6.299 32.683", "Si 4.403 8.646 32.615", "Si 2.237 5.535 32.584", "Si 6.630 -0.018 32.590", "Si 0.028 2.338 32.622", "Si 5.595 5.498 30.727", "Si 5.578 3.137 30.708", "Si 1.102 8.632 30.677", "Si 1.147 6.279 30.651", "Si 3.325 -0.021 30.673", "Si 3.357 2.336 30.705", "Si 4.482 6.274 28.785", "Si 4.450 8.629 28.758", "Si 6.668 -0.005 28.757", "Si 2.245 3.122 28.775", "Si 2.264 5.478 28.750", "Si 6.682 2.353 28.775", "Si 3.351 2.344 26.844", "Si 5.575 3.132 26.846", "Si 3.344 -0.013 26.834", "Si 1.135 6.275 26.838", "Si 5.581 5.489 26.850", "Si 1.120 8.634 26.838", "Si 2.238 3.133 24.919", "Si 4.465 6.276 24.923", "Si 4.457 8.633 24.911", "Si 2.241 5.491 24.912", "Si 6.679 -0.011 24.913", "Si 6.683 2.347 24.918", "Si 5.571 5.491 22.994", "Si 5.570 3.134 22.993", "Si 1.122 8.635 22.987", "Si 1.126 6.277 22.989", "Si 3.345 -0.010 22.988", "Si 3.347 2.348 22.992", "Si 4.458 6.278 21.068", "Si 4.455 8.636 21.063", "Si 6.678 -0.008 21.063", "Si 2.234 3.135 21.066", "Si 2.234 5.492 21.063", "Si 6.679 2.349 21.065", "Si 3.343 2.350 19.139", "Si 5.566 3.136 19.141", "Si 3.343 -0.007 19.138", "Si 1.121 6.279 19.139", "Si 5.566 5.494 19.140", "Si 1.120 8.637 19.138", "Si 2.230 3.137 17.215", "Si 4.453 6.281 17.215", "Si 4.452 8.638 17.212", "Si 2.230 5.495 17.213", "Si 6.675 -0.006 17.214", "Si 6.675 2.352 17.214", "Si 5.562 5.496 15.288", "Si 5.563 3.139 15.289", "Si 1.116 8.640 15.287", "Si 1.117 6.282 15.289", "Si 3.340 -0.005 15.288", "Si 3.339 2.353 15.288", "Si 4.450 6.283 13.364", "Si 4.449 8.641 13.362", "Si 6.672 -0.003 13.363", "Si 2.227 3.140 13.364", "Si 2.226 5.497 13.363", "Si 6.672 2.354 13.363", "Si 3.337 2.355 11.439", "Si 5.559 3.141 11.440", "Si 3.336 -0.002 11.440", "Si 1.113 6.285 11.440", "Si 5.559 5.498 11.439", "Si 1.114 8.642 11.439", "Si 2.223 3.143 9.519", "Si 4.445 6.286 9.519", "Si 4.447 8.642 9.518", "Si 2.225 5.499 9.517", "Si 6.668 0.000 9.519", "Si 0.002 2.356 9.518", "Si 5.557 5.501 7.604", "Si 5.557 3.143 7.604", "Si 1.111 8.644 7.604", "Si 1.111 6.287 7.604", "Si 3.334 0.000 7.604", "Si 3.334 2.357 7.604", "H 4.857 5.996 6.391", "H 6.257 2.648 6.391", "H 0.411 9.139 6.391", "H 1.811 5.792 6.391", "H 4.034 8.935 6.391", "H 2.634 2.852 6.391", "Si 4.237 1.039 41.182", "Si 6.272 7.637 53.025", "Si 4.789 2.759 45.998", "Si 1.332 0.347 51.787", "Si 0.430 6.704 47.903", "Si 3.903 4.394 43.776", "Si 2.497 8.520 49.243", "Si 0.561 8.481 45.535", "Si 4.819 5.584 39.694", "Si 6.156 1.068 43.748", "Si 1.833 2.478 42.401", "Si 2.245 1.292 47.074", "Si 6.531 4.785 42.028", "Si 1.912 6.705 43.458", "Si 3.644 4.397 51.388", "Si 1.376 5.058 53.202", "Si 4.919 6.891 50.215", "Si 0.304 3.656 47.936", "Si 2.980 7.794 40.892", "Si 0.969 3.231 50.884", "Si 4.434 2.769 38.746", "Si 1.813 8.016 38.222", "H 2.606 0.671 52.447", "H 4.770 3.609 51.876", "H 1.354 4.396 54.510", "H 5.333 7.725 54.144", "O 3.151 8.755 37.646", "O 0.979 1.387 43.221", "O 1.466 2.654 47.444", "O 5.119 1.224 42.521", "O 6.117 6.727 49.167", "O 3.085 2.420 37.906", "O 2.766 1.702 41.338", "O 1.856 7.339 48.343", "O 2.905 5.140 52.645", "O 1.603 7.478 44.827", "O 4.138 4.134 39.538", "O 6.151 5.493 40.618", "O 6.499 7.631 46.708", "O 0.809 3.511 41.687", "O 5.483 7.236 51.678", "O 4.876 1.665 39.835", "O 5.560 3.132 47.358", "O 1.571 8.754 50.549", "O 3.251 5.848 43.668", "O 0.484 8.801 37.788", "O 3.600 1.714 46.307", "O 6.167 9.018 44.424", "O 5.793 2.108 44.920", "O 5.183 4.303 42.788", "O 2.604 0.476 48.421", "O 0.521 4.199 52.108", "O 0.326 9.074 52.838", "O 2.568 3.405 50.673", "O 1.341 0.332 46.141", "O 1.834 8.122 39.819", "O 2.810 3.273 43.400", "O 5.689 3.001 37.751", "O 0.624 5.165 47.430", "O 4.142 8.894 40.916", "O 3.697 6.412 40.498", "O 0.182 3.648 49.547", "O 2.232 7.778 42.309", "O 0.743 6.530 53.349", "O 4.281 4.140 45.326", "O 1.728 6.456 37.756", "O 0.628 1.699 51.240", "O 3.974 8.091 49.706", "O 5.164 6.152 38.209", "O 4.093 5.506 50.300", "O 0.659 5.788 43.010", "Ni 3.782 4.458 33.885"]}, "run_times": ["r²SCAN relaxation in our DFT code, 49 runs (173 to 347 atoms): 79 to 2,022 s each on 16 vCPUs (AMD EPYC, Intel Xeon).", "search of the dopant's sites with the learned potential PET-MAD (173 atoms): 903 s on 16 vCPUs (AMD EPYC).", "r²SCAN single point in our DFT code, 22 runs (2 to 347 atoms): 4 to 422 s each on 16 vCPUs (AMD EPYC).", "r²SCAN single point in our DFT code (174 atoms): 778 s on 32 vCPUs (AMD EPYC).", "HSE06 single point in our DFT code, 4 runs (173 to 174 atoms): 136 to 176 s each on 32 vCPUs (AMD EPYC).", "HSE06 single point in our DFT code, 4 runs (173 to 174 atoms): 112 to 129 s each on 16 vCPUs (AMD EPYC).", "r²SCAN band edges of a bulk crystal in our DFT code, 2 runs (2 atoms): 4 to 5 s each on 16 vCPUs (AMD EPYC).", "HSE06 band edges of a bulk crystal in our DFT code (2 atoms): 6 s on 16 vCPUs (AMD EPYC)."]}